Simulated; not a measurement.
{"material": "Nb₃Sn on AlGaN₂(0001)", "family": "contacts to nitride semiconductors", "design": {"semiconductor": "AlGaN2", "face": "(0001)", "contact": "Nb3Sn"}, "name": "Nb₃Sn on AlGaN₂(0001)", "semiconductor": "AlGaN2", "semiconductor_face": "(0001)", "contact": "Nb3Sn", "contact_structure": "relaxed from COD 1523423", "contact_space_group": "Pm-3n", "spin": "none, so any magnetic order is left out", "terminating_element": null, "segregated_element": null, "method": "Periodic cells of alternating semiconductor and contact, each with two interfaces and its own orientation of the contact, which takes the strain. The learned potential PET-MAD chose each cell's endings and arrangement. Our DFT code then relaxed all but the semiconductor's middle in r²SCAN (PAW, 480 eV). A barrier joins r²SCAN's Fermi level to the bulk's HSE06 band edges through the electrostatic potential in that middle, with spin–orbit coupling in the valence edge. It is the named face's, and the interface energy is the mean of that face's and the opposite one's. The interface energy is against the bulk semiconductor and the strained contact, whose strain energy is the learned potential's, at the chemical potentials given, which are in the middle of any range that is left free, and against the pure element for any added atoms. That with no reservoir has each cell at the potentials that favour it least, of those that the two crystals allow with the difference between the two mixed elements held as given. A relaxation has settled once its forces are under 0.12 eV/Å and the next step promises under 0.03 eV, or once they are under 0.35 eV/Å and two steps have gained under 0.03 eV.", "check_against_measurements": {"summary": "This method failed its comparison with measurements on such contacts. Against published electron barriers of 13 contacts on GaN and AlN, it was 1.16 eV off (root mean square), though studies of n-type and p-type layers differ by more than that among themselves. Within one study, the difference between two contacts was 1.00 eV off, which is worse than the 0.42 eV of predicting none. AlGaN₂, BN, most compounds and interface energies are unchecked. That comparison came before the search was made to favour stoichiometric faces, and a rerun of most of its cases was still worse than predicting none. The calculated gaps of GaN and AlN are 3.15 and 5.61 eV, against a measured 3.43 (Liu et al., MRS Proceedings) and 6.02 (Physical Review B 82, 075208, 2010). So these values are this method's, and aren't known to be a real contact's.", "properties": {}}, "notes": ["across this face the ordered alloy is a stack of pure planes, and each face is tried with only three of its four endings, so which parent compound's layer the contact meets, and a surplus of up to a plane, needn't be a preference", "on this polar face the barrier is rough, as the potential's slope in the semiconductor's middle is followed in a straight line to the face", "every interface is clean and at 0 K; the search lets the outer 3 to 4 Å of each crystal mix, which for a reactive metal can take up most or all of the contact, as that may be only 11 Å thick", "the search is short and can miss the lowest arrangement, and the barriers have no image lowering or band bending", "the k-mesh is shifted to leave out the zone's centre, so states at a band's very edge aren't sampled; a negative barrier means that the Fermi level lies in the band, and its size is rough", "VASP supplied the band edges' small steps from the k-mesh to the true extrema, and the spin–orbit shift", "the two mixed elements' chemical potentials differ as the energies of formation of AlN and GaN do, or as nearly as the contact allows", "in choosing the cells, any more or less N than a stoichiometric face has was priced at whichever end of the semiconductor's range of chemical potentials favours it least", "AlGaN₂ is an ordered crystal, which stands for the alloy with equal parts", "the search could add or remove outer atoms, so the element that meets the contact needn't be the one that usually ends this face"], "caution": "Some of these results are doubtful; see the notes after them.", "electron_barrier_eV": 1.26, "hole_barrier_eV": 2.93, "hse06_band_gap_eV": 4.18, "interface_energy_J_per_m2": 0.72, "interface_energy_with_no_reservoir_J_per_m2": 1.48, "values_are": "means over the cells", "cells_without_a_result": 0, "barrier_standard_error_eV": 0.27, "barrier_standard_error_is": "from the 0.27 eV by which such a contact's cells usually scatter", "chemical_potentials_against_the_elements_eV": {"Al": -2.6, "Ga": -0.65, "N": -0.65, "Nb": -0.17, "Sn": -0.51}, "cells": [{"contact_face": "(210)", "contact_strains_percent": [6.1, 2.7], "area_angstrom2": 68.5, "formula": "Al32Ga32N73Nb37Sn11", "electron_barrier_eV": 1.26, "hole_barrier_eV": 2.93, "interface_energy_J_per_m2": 0.72, "rough_electron_barrier_at_the_opposite_face_eV": 1.72, "k_mesh": [6, 2, 1], "largest_force_eV_per_angstrom": 0.033, "relaxation_settled": true, "thickest_mixed_layer_angstrom": 2.1, "contact_atoms": 48, "contact_atoms_over_3.6_angstrom_from_the_semiconductors": 26, "structure_from_the_learned_potential": {"lattice_angstrom": [[0.0, 5.448, 0.0], [-12.582, 0.0, 0.0], [-6.43, -2.515, 35.228]], "species": ["Nb", "Sn", "Nb", "Nb", "Nb", "Nb", "Sn", "Nb", "Nb", "Sn", "Nb", "Nb", "Nb", "Nb", "N", "N", "N", "N", "N", "N", "N", "N", "Ga", "Ga", "Ga", "Ga", "Ga", "Ga", "Ga", "Ga", "N", "N", "N", "N", "N", "N", "N", "N", "Al", "Al", "Al", "Al", "Al", "Al", "Al", "Al", "N", "N", "N", "N", "N", "N", "N", "N", "Ga", "Ga", "Ga", "Ga", "Ga", "Ga", "Ga", "Ga", "N", "N", "N", "N", "N", "N", "N", "N", "Al", "Al", "Al", "Al", "Al", "Al", "Al", "Al", "N", "N", "N", "N", "N", "N", "N", "N", "Ga", "Ga", "Ga", "Ga", "Ga", "Ga", "Ga", "Ga", "N", "N", "N", "N", "N", "N", "N", "N", "Al", "Al", "Al", "Al", "Al", "Al", "Al", "Al", "N", "N", "N", "N", "N", "N", "N", "N", "Ga", "Ga", "Ga", "Ga", "Ga", "Ga", "Ga", "Ga", "N", "Al", "N", "N", "N", "N", "N", "Al", "Al", "Al", "N", "Al", "Al", "Al", "Al", "N", "N", "N", "N", "N", "N", "Nb", "N", "N", "Nb", "Nb", "Nb", "Nb", "Sn", "Nb", "Nb", "N", "N", "Sn", "Nb", "Nb", "Nb", "Nb", "Sn", "Nb", "Nb", "Sn", "Nb", "Nb", "Nb", "Nb", "Sn", "Nb", "Nb", "Sn", "Nb", "Nb", "Nb", "Nb", "Sn", "Nb", "Nb", "Sn", "Nb"], "cartesian_positions_angstrom": [[-6.304, 3.595, -14.901], [-0.114, 2.006, -14.982], [-9.612, 2.1, -14.728], [-6.456, 0.858, -14.872], [-3.149, 2.16, -14.774], [-11.422, 4.748, -14.196], [-3.733, 4.913, -13.673], [-9.017, 5.224, -12.861], [-4.82, 2.214, -12.618], [-7.772, 2.53, -12.597], [-1.312, 3.111, -12.556], [-11.242, 2.336, -12.511], [-0.798, 0.425, -12.498], [-6.304, 5.265, -12.374], [-9.426, 5.424, -10.703], [-4.713, 2.704, -10.57], [-0.069, 0.05, -10.545], [-10.996, 2.714, -10.514], [-1.587, 2.771, -10.525], [-3.115, 0.013, -10.526], [-7.853, 2.682, -10.43], [-6.294, 5.413, -10.366], [-11.031, 4.581, -9.992], [-3.136, 1.784, -9.868], [-4.63, 4.523, -9.852], [-9.427, 1.754, -9.867], [-7.921, 4.507, -9.82], [-0.025, 1.848, -9.819], [-6.264, 1.818, -9.788], [-1.618, 4.578, -9.786], [-11.012, 4.552, -7.99], [-9.443, 1.796, -7.92], [-3.14, 1.825, -7.903], [-4.706, 4.527, -7.896], [-0.004, 1.826, -7.899], [-7.887, 4.532, -7.889], [-6.28, 1.816, -7.864], [-1.564, 4.541, -7.864], [-11.005, 2.742, -7.346], [-6.288, 5.433, -7.319], [-3.147, 0.008, -7.303], [-12.567, -0.0, -7.321], [-7.871, 2.712, -7.306], [-9.456, 5.44, -7.315], [-4.705, 2.725, -7.292], [-1.579, 2.726, -7.295], [-9.446, -0.001, -5.435], [-11.008, 2.733, -5.456], [-6.294, 5.441, -5.435], [-7.87, 2.72, -5.429], [-3.146, 5.452, -5.424], [-4.717, 2.723, -5.416], [0.008, 0.003, -5.439], [-1.572, 2.724, -5.421], [-11.011, 4.539, -4.751], [-12.576, 1.819, -4.758], [-7.868, 4.539, -4.756], [-9.444, 1.816, -4.757], [-4.72, 4.541, -4.75], [-6.293, 1.811, -4.755], [-1.57, 4.545, -4.755], [-3.144, 1.817, -4.745], [-11.009, 4.54, -2.798], [-12.582, 1.816, -2.798], [-7.864, 4.54, -2.798], [-9.436, 1.816, -2.798], [-4.718, 4.54, -2.798], [-6.291, 1.816, -2.798], [-1.573, 4.54, -2.798], [-3.145, 1.816, -2.798], [-9.436, 0.0, -2.226], [-11.009, 2.724, -2.226], [-6.291, 5.448, -2.226], [-7.864, 2.724, -2.226], [-3.145, 5.448, -2.226], [-4.718, 2.724, -2.226], [0.0, 0.0, -2.226], [-1.573, 2.724, -2.226], [-9.436, 0.0, -0.334], [-11.009, 2.724, -0.334], [-6.291, 5.448, -0.334], [-7.864, 2.724, -0.334], [-3.145, 5.448, -0.334], [-4.718, 2.724, -0.334], [0.0, 0.0, -0.334], [-1.573, 2.724, -0.334], [-11.009, 4.54, 0.334], [-12.582, 1.816, 0.334], [-7.864, 4.54, 0.334], [-9.436, 1.816, 0.334], [-4.718, 4.54, 0.334], [-6.291, 1.816, 0.334], [-1.573, 4.54, 0.334], [-3.145, 1.816, 0.334], [-11.009, 4.54, 2.3], [-12.582, 1.816, 2.3], [-7.864, 4.54, 2.3], [-9.436, 1.816, 2.3], [-4.718, 4.54, 2.3], [-6.291, 1.816, 2.3], [-1.573, 4.54, 2.3], [-3.145, 1.816, 2.3], [-9.436, 0.0, 2.872], [-11.009, 2.724, 2.872], [-6.291, 5.448, 2.872], [-7.864, 2.724, 2.872], [-3.145, 5.448, 2.872], [-4.718, 2.724, 2.872], [0.0, 0.0, 2.872], [-1.573, 2.724, 2.872], [-9.437, -0.006, 4.792], [-11.003, 2.731, 4.794], [-6.3, 5.445, 4.762], [-7.872, 2.703, 4.791], [-3.142, 5.457, 4.771], [-4.722, 2.723, 4.771], [0.002, 0.007, 4.78], [-1.571, 2.739, 4.767], [-11.015, 4.552, 5.428], [-12.59, 1.827, 5.41], [-7.854, 4.523, 5.413], [-9.446, 1.802, 5.437], [-4.723, 4.548, 5.397], [-6.283, 1.801, 5.424], [-1.574, 4.55, 5.426], [-3.139, 1.83, 5.409], [-4.73, 4.558, 7.348], [-11.056, 2.752, 7.949], [-6.264, 1.784, 7.404], [-7.836, 4.48, 7.376], [-12.592, 1.854, 7.372], [-1.575, 4.574, 7.406], [-9.457, 1.76, 7.493], [-4.713, 2.754, 7.906], [-3.168, 5.471, 7.9], [-7.824, 2.674, 7.96], [-3.125, 1.849, 7.388], [-6.294, 5.419, 7.982], [-1.55, 2.768, 7.965], [-9.361, 5.352, 7.982], [-0.037, 0.069, 7.987], [-11.016, 4.567, 7.457], [-7.974, 2.451, 9.79], [-4.555, 2.972, 9.774], [-3.286, 5.572, 9.796], [-6.372, 5.286, 9.878], [-1.456, 2.719, 9.877], [-9.871, 1.753, 10.175], [-0.009, 0.149, 9.865], [-9.151, -0.201, 9.956], [-3.126, 1.945, 10.575], [-10.988, 4.548, 10.526], [-4.814, 4.638, 10.784], [-7.895, 3.813, 11.246], [-1.664, 4.714, 11.081], [-7.456, 0.983, 11.26], [-0.193, 1.913, 11.406], [-10.945, 0.908, 11.792], [-11.873, 3.619, 12.112], [-5.193, 2.205, 12.61], [-10.191, 2.54, 12.897], [-5.739, 4.946, 13.477], [-11.792, 5.21, 13.371], [-2.488, 0.892, 13.372], [-8.732, 5.158, 13.638], [-2.747, 3.597, 13.486], [-7.669, 2.418, 14.053], [-0.186, 2.349, 14.663], [-5.156, 2.331, 15.407], [-0.815, 5.059, 15.723], [-10.239, 1.02, 15.778], [-10.234, 3.711, 15.741], [-3.846, 5.062, 15.792], [-6.908, 5.036, 15.866], [-2.637, 2.329, 16.36], [-7.728, 2.322, 16.952], [-0.21, 2.33, 17.586], [-8.453, 5.048, 18.074], [-5.179, 0.972, 18.093], [-5.163, 3.651, 18.078], [-11.5, 5.058, 18.059], [-2.028, 5.052, 18.148], [-10.242, 2.325, 18.603], [-2.76, 2.327, 19.319], [-7.766, 2.231, 19.849]]}, "structure_relaxed_in_r2scan": {"lattice_angstrom": [[0.0, 5.448, 0.0], [-12.582, 0.0, 0.0], [-6.487, -2.283, 35.267]], "species": ["Nb", "Sn", "Nb", "Nb", "Nb", "Nb", "Sn", "Nb", "Nb", "Sn", "Nb", "Nb", "Nb", "Nb", "N", "N", "N", "N", "N", "N", "N", "N", "Ga", "Ga", "Ga", "Ga", "Ga", "Ga", "Ga", "Ga", "N", "N", "N", "N", "N", "N", "N", "N", "Al", "Al", "Al", "Al", "Al", "Al", "Al", "Al", "N", "N", "N", "N", "N", "N", "N", "N", "Ga", "Ga", "Ga", "Ga", "Ga", "Ga", "Ga", "Ga", "N", "N", "N", "N", "N", "N", "N", "N", "Al", "Al", "Al", "Al", "Al", "Al", "Al", "Al", "N", "N", "N", "N", "N", "N", "N", "N", "Ga", "Ga", "Ga", "Ga", "Ga", "Ga", "Ga", "Ga", "N", "N", "N", "N", "N", "N", "N", "N", "Al", "Al", "Al", "Al", "Al", "Al", "Al", "Al", "N", "N", "N", "N", "N", "N", "N", "N", "Ga", "Ga", "Ga", "Ga", "Ga", "Ga", "Ga", "Ga", "N", "Al", "N", "N", "N", "N", "N", "Al", "Al", "Al", "N", "Al", "Al", "Al", "Al", "N", "N", "N", "N", "N", "N", "Nb", "N", "N", "Nb", "Nb", "Nb", "Nb", "Sn", "Nb", "Nb", "N", "N", "Sn", "Nb", "Nb", "Nb", "Nb", "Sn", "Nb", "Nb", "Sn", "Nb", "Nb", "Nb", "Nb", "Sn", "Nb", "Nb", "Sn", "Nb", "Nb", "Nb", "Nb", "Sn", "Nb", "Nb", "Sn", "Nb"], "cartesian_positions_angstrom": [[-6.202, 3.392, -14.873], [-0.074, 1.902, -14.963], [-9.553, 1.952, -14.702], [-6.327, 0.678, -14.93], [-3.103, 2.03, -14.773], [-11.379, 4.626, -14.177], [-3.718, 4.793, -13.75], [-8.912, 5.095, -12.88], [-4.749, 1.988, -12.603], [-7.656, 2.304, -12.614], [-1.312, 3.117, -12.629], [-11.215, 2.214, -12.514], [-0.835, 0.366, -12.478], [-6.268, 5.165, -12.318], [-9.429, 5.415, -10.702], [-4.724, 2.71, -10.567], [-0.055, 0.043, -10.541], [-10.993, 2.692, -10.514], [-1.582, 2.774, -10.547], [-3.117, 0.039, -10.471], [-7.854, 2.691, -10.41], [-6.292, 5.427, -10.307], [-11.02, 4.558, -10.003], [-3.134, 1.819, -9.866], [-4.628, 4.522, -9.849], [-9.419, 1.749, -9.878], [-7.926, 4.512, -9.831], [-0.03, 1.851, -9.833], [-6.268, 1.832, -9.78], [-1.613, 4.568, -9.808], [-11.011, 4.548, -7.968], [-9.445, 1.794, -7.907], [-3.141, 1.839, -7.88], [-4.706, 4.53, -7.873], [-0.008, 1.825, -7.889], [-7.891, 4.536, -7.872], [-6.281, 1.826, -7.833], [-1.562, 4.541, -7.858], [-11.006, 2.738, -7.352], [-6.291, 5.438, -7.327], [-3.144, 0.013, -7.317], [-12.567, -0.001, -7.33], [-7.875, 2.716, -7.313], [-9.458, 5.439, -7.318], [-4.708, 2.73, -7.285], [-1.576, 2.731, -7.296], [-9.446, -0.0, -5.423], [-11.008, 2.732, -5.446], [-6.295, 5.442, -5.424], [-7.872, 2.721, -5.419], [-3.144, 5.454, -5.419], [-4.716, 2.725, -5.398], [0.008, 0.004, -5.431], [-1.569, 2.726, -5.408], [-11.011, 4.539, -4.76], [-12.575, 1.819, -4.766], [-7.868, 4.539, -4.764], [-9.444, 1.817, -4.764], [-4.719, 4.545, -4.759], [-6.295, 1.812, -4.764], [-1.57, 4.547, -4.764], [-3.143, 1.817, -4.753], [-11.009, 4.54, -2.798], [-12.582, 1.816, -2.798], [-7.864, 4.54, -2.798], [-9.436, 1.816, -2.798], [-4.718, 4.54, -2.798], [-6.291, 1.816, -2.798], [-1.573, 4.54, -2.798], [-3.145, 1.816, -2.798], [-9.436, 0.0, -2.226], [-11.009, 2.724, -2.226], [-6.291, 5.448, -2.226], [-7.864, 2.724, -2.226], [-3.145, 5.448, -2.226], [-4.718, 2.724, -2.226], [0.0, 0.0, -2.226], [-1.573, 2.724, -2.226], [-9.436, 0.0, -0.334], [-11.009, 2.724, -0.334], [-6.291, 5.448, -0.334], [-7.864, 2.724, -0.334], [-3.145, 5.448, -0.334], [-4.718, 2.724, -0.334], [0.0, 0.0, -0.334], [-1.573, 2.724, -0.334], [-11.009, 4.54, 0.334], [-12.582, 1.816, 0.334], [-7.864, 4.54, 0.334], [-9.436, 1.816, 0.334], [-4.718, 4.54, 0.334], [-6.291, 1.816, 0.334], [-1.573, 4.54, 0.334], [-3.145, 1.816, 0.334], [-11.009, 4.54, 2.3], [-12.582, 1.816, 2.3], [-7.864, 4.54, 2.3], [-9.436, 1.816, 2.3], [-4.718, 4.54, 2.3], [-6.291, 1.816, 2.3], [-1.573, 4.54, 2.3], [-3.145, 1.816, 2.3], [-9.436, 0.0, 2.872], [-11.009, 2.724, 2.872], [-6.291, 5.448, 2.872], [-7.864, 2.724, 2.872], [-3.145, 5.448, 2.872], [-4.718, 2.724, 2.872], [0.0, 0.0, 2.872], [-1.573, 2.724, 2.872], [-9.44, -0.008, 4.777], [-11.004, 2.718, 4.778], [-6.299, 5.451, 4.753], [-7.866, 2.707, 4.781], [-3.144, 5.454, 4.76], [-4.72, 2.728, 4.765], [-0.006, -0.007, 4.767], [-1.565, 2.73, 4.761], [-11.02, 4.538, 5.43], [-12.586, 1.808, 5.42], [-7.853, 4.53, 5.42], [-9.441, 1.802, 5.445], [-4.725, 4.555, 5.413], [-6.278, 1.805, 5.439], [-1.585, 4.54, 5.436], [-3.139, 1.825, 5.417], [-4.734, 4.581, 7.351], [-11.062, 2.727, 7.965], [-6.252, 1.801, 7.411], [-7.838, 4.503, 7.369], [-12.587, 1.802, 7.375], [-1.603, 4.543, 7.405], [-9.441, 1.772, 7.465], [-4.692, 2.775, 7.925], [-3.173, 5.482, 7.944], [-7.815, 2.699, 7.954], [-3.125, 1.843, 7.368], [-6.301, 5.434, 8.023], [-1.546, 2.728, 7.976], [-9.398, 5.347, 7.965], [-0.048, 0.003, 7.995], [-11.032, 4.538, 7.406], [-7.926, 2.562, 9.789], [-4.463, 3.089, 9.74], [-3.284, 5.713, 9.822], [-6.379, 5.316, 9.918], [-1.372, 2.584, 9.844], [-9.72, 1.801, 10.196], [-0.099, -0.136, 9.862], [-9.279, -0.15, 9.869], [-3.055, 2.096, 10.622], [-11.049, 4.678, 10.702], [-4.774, 4.725, 10.818], [-7.762, 3.869, 11.323], [-1.721, 4.902, 11.212], [-7.316, 1.087, 11.349], [-0.096, 2.025, 11.412], [-10.933, 1.022, 11.798], [-11.952, 3.665, 12.278], [-5.123, 2.345, 12.654], [-10.137, 2.604, 12.956], [-5.714, 5.077, 13.543], [-11.782, 5.305, 13.454], [-2.448, 1.019, 13.529], [-8.723, 5.266, 13.643], [-2.654, 3.679, 13.578], [-7.592, 2.539, 14.104], [-0.107, 2.42, 14.791], [-5.114, 2.434, 15.454], [-0.789, 5.137, 15.786], [-10.169, 1.137, 15.821], [-10.159, 3.834, 15.813], [-3.835, 5.15, 15.873], [-6.882, 5.14, 15.916], [-2.6, 2.41, 16.402], [-7.69, 2.431, 17.001], [-0.177, 2.464, 17.684], [-8.435, 5.171, 18.102], [-5.169, 1.093, 18.164], [-5.175, 3.766, 18.132], [-11.466, 5.183, 18.081], [-2.005, 5.187, 18.218], [-10.218, 2.422, 18.615], [-2.752, 2.439, 19.372], [-7.751, 2.374, 19.89]]}}], "notes_on_the_results": {"notes": ["in cell 1 one or more of the contact's atoms have at least four N neighbours, as in their nitride, which the mixed layer's thickness can miss; the barrier is that of this reacted interface", "in cell 1 the two interfaces together hold much more N than the semiconductor's formula gives, as the search could add and remove atoms; a real contact with less N to draw on could have another barrier", "in its cell the two crystals have mixed, so the interface isn't abrupt: the barrier there is that of the mixed layer found, and not of the contact's own crystal and face, and the interface energy includes the heat of that reaction, as far as this thin cell and short search let it go", "the search could add or remove atoms at the chemical potentials given, as if from a reservoir, and the interface energy includes what that gained; had the two crystals been their only source, with pure elements left over or the alloy's proportions shifted, the same cells would give 1.48 J/m², or less if those elements reacted in turn"]}, "run_times": ["structure search with the learned potential PET-MAD (185 atoms): 861 s on 16 vCPUs (AMD EPYC).", "r²SCAN relaxation in our DFT code (185 atoms): 1,025 s on 16 vCPUs (Intel Xeon).", "r²SCAN single point in our DFT code (185 atoms): 1,199 s on 16 vCPUs (Intel Xeon)."]}